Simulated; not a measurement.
{"formula": "As2Te3", "space_group": "C2/m", "property": "the bulk modulus, at the volume where the RPA's energy is least", "method": {"name": "the RPA on the bulk modulus, starting from the crystal as relaxed in r²SCAN+rVV10", "program": "VASP 6.6.1; our DFT code", "in_general": "Exact exchange plus correlation in the random-phase approximation (RPA), on r²SCAN's orbitals (usually PBEsol's with Na), at five volumes, without vibrations. The ground state's method gives the curve's shape. Against measurements listed by Goldzak et al. (2022) and Levämäki et al. (2014), it missed on average by 2% for seven simple insulators, 4% for ten nonmagnetic transition metals and 7% for five soft metals. r²SCAN missed by 3, 8 and 6%. VASP gives the exchange and correlation energies, or our DFT code for a soft metal, and the other repeats them only in a separate check. Our own scripts choose the cells, combine and extrapolate the runs, and fit the curve.", "caveats": ["The error is judged from the energies' scatter and their changes with the settings, and from the error of the volume, on which a modulus depends steeply. It leaves out the RPA's own error."]}, "notes": ["The error is judged from the energies' scatter and their changes with the settings, and from the error of the volume, on which a modulus depends steeply. It leaves out the RPA's own error. The calculations went as far as 32 k-points, with reduced cutoffs on the finest mesh."], "caution": "Some of these results are doubtful; see the notes after them.", "structure": {"cell": {"a": 14.624, "b": 4.022, "c": 9.994, "beta": 94.77}, "sites": [["As", "4i", 0.1179, 0, 0.4386], ["As", "4i", 0.295, 0, 0.8586], ["Te", "4i", 0.1284, 0, 0.9681], ["Te", "4i", 0.2787, 0, 0.336], ["Te", "4i", 0.465, 0, 0.712]], "relaxed_in": "r²SCAN+rVV10", "starting_structure": "a measured one from the Crystallography Open Database"}, "values": {"bulk_modulus_by_the_RPA_in_GPa": null}, "notes_on_the_results": {"notes": ["VASP calculated the energy by the RPA, with exact exchange, on r²SCAN's orbitals, at 27.87, 29.66, 31.58, 33.61 and 35.78 Å³ per atom. The cell's shape changes as it does under a slight pressure in r²SCAN+rVV10. At each volume, r²SCAN+rVV10 relaxed the atoms.", "Bulk modulus by the RPA: 24 ± 5 GPa, at zero pressure and without vibrations. That is at 29.21 Å³ per atom, where its energy is least.", "This result is too unsure to count as a result, since its error is over 15% of the modulus.", "From the same cells r²SCAN+rVV10 gives 24 GPa, at its own 29.29 Å³ per atom.", "Both methods' values here are for a cell whose shape is free, which is Reuss's bound. This crystal yields unevenly, so in r²SCAN+rVV10 Hill's mean, which a ground state's stiffness gives, is about 12% higher. That difference comes from the definition, and not from the method.", "At those volumes the RPA's energy lies 5, 0, 11, 31 and 53 meV per atom above the lowest of them, and r²SCAN+rVV10's figures are 6, 0, 10, 29 and 51.", "r²SCAN+rVV10's curve is scaled and tilted to fit the RPA's energies, which scatter about it by 0.4 meV per atom. The symmetry is kept, so nothing here tests whether the crystal is stable.", "The exact exchange has a correction for the frozen outer core of As and Te, from separate runs with and without those shells in the valence.", "The correlation of the outer core of arsenic is left out. In our earlier tests, on PBE's orbitals, that left the volume too large by 0.7% in AlP, 1.1% in AlN and 2.5% in AlAs, and the error allows for it."], "on_the_method": {"caveats": ["The correlation of the outer core of arsenic is left out. In our earlier tests, on PBE's orbitals, that left the volume too large by 0.7% in AlP, 1.1% in AlN and 2.5% in AlAs, and the error allows for it."]}}, "run_times": {"this_calculation": ["Our DFT code, r²SCAN+rVV10 relaxation in a fixed cell, 12 runs (10 atoms, 120 k-points): from 6 s (1 step) to 91 s (6 steps) on 16 vCPUs, summing to 5.9 min."]}}